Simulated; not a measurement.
{"formula": "Co3Cr(PO4)4", "space_group": "Pm", "property": "orbital make-up of the electronic states", "method": {"name": "r²SCAN+U (U = 2.3 eV on Co and 1 eV on Cr), with Löwdin's projections of the states", "program": "our DFT code", "known_error": "In our tests on eleven compounds of Cr to Ni, VASP's U, which acts on other orbitals than our DFT code's, gave the d states 1 to 9 points more of the valence edge, in one made the lowest empty state another band's, and moved the d states' centre up by up to 0.4 eV and the anion's p down by up to 0.6 in the five where those were compared, while another choice of orbitals often changes a share by 10 to 60% of itself."}, "notes": ["Our DFT code projects the states on free atoms' orbitals, made orthogonal by Löwdin's method, and our own script averages over energy, so counts and shares are approximate.", "A shell's centre is the mean energy of the middle 80% of its filled states, over all its element's atoms, and its marks are the means around their 10% and 90% points. Its count includes its share of the bonds, so a formally empty shell has one too.", "What a shell has below the lowest energy that is counted, as in the 2s bands of N, O and F, is left out, so its count can be short.", "Energies are from the valence-band top, and states are counted down to −12 eV. A shell may have gaps between its marks, so its centre is a mean and needn't be a level. Weight in a distant band can pull a mark far out, and the centre too.", "The U lowers the filled states of the shell that it acts on and raises the empty ones, so these figures depend on its size.", "The shares of the highest filled and the lowest empty state are means over any states that are degenerate with them. Those within 0.3 eV can differ, since a flatter band nearby can outweigh that state.", "The rest of the states lies in shells that aren't named, such as most elements' outer s, or in no orbital, as between the atoms. Most metals' empty p shells aren't projected on, so their neighbours' counts and shares take in part of that weight.", "The remaining notes are on the crystal's structure and ground state.", "In our tests on oxides, the gap in r²SCAN with a U missed measured ones by 0.5 eV on average, and was about as often too wide as too narrow.", "r²SCAN+U can choose the wrong magnetic order, or give one to a crystal that really has none."], "caution": "The crystal's structure or ground state is in some doubt; see the notes after the results.", "structure": {"cell": {"a": 4.772, "b": 5.754, "c": 9.63, "beta": 91.12}, "sites": [["Co", "1a", 0, 0, 0], ["Co", "1a", 0.3963, 0, 0.4996], ["Co", "1b", 0.4963, 0.5, 0.9629], ["Cr", "1b", 0.8921, 0.5, 0.461], ["P", "1a", 0.5558, 0, 0.8234], ["P", "1a", 0.8377, 0, 0.3204], ["P", "1b", 0.0683, 0.5, 0.1411], ["P", "1b", 0.3292, 0.5, 0.6405], ["O", "1a", 0.1531, 0, 0.3491], ["O", "1a", 0.2425, 0, 0.8511], ["O", "1a", 0.5938, 0, 0.6658], ["O", "1a", 0.7885, 0, 0.1639], ["O", "1b", 0.1203, 0.5, 0.2966], ["O", "1b", 0.2815, 0.5, 0.7967], ["O", "1b", 0.6395, 0.5, 0.6147], ["O", "1b", 0.7526, 0.5, 0.1104], ["O", "2c", 0.2162, 0.2912, 0.0697], ["O", "2c", 0.1696, 0.294, 0.5674], ["O", "2c", 0.7107, 0.2086, 0.8919], ["O", "2c", 0.6906, 0.2096, 0.3918]], "relaxed_in": "r²SCAN+U (U = 2.3 eV on Co and 1 eV on Cr)", "starting_structure": "a calculated one from the Materials Project"}, "values": {"filled_shells": {"Co 3d": {"electrons_per_atom": 6.8, "centre_eV": -5.24, "lower_mark_eV": -7.7, "upper_mark_eV": -1.8}, "Cr 3d": {"electrons_per_atom": 4.0, "centre_eV": -2.16, "lower_mark_eV": -5.8, "upper_mark_eV": -0.2}, "P 3p": {"electrons_per_atom": 1.0, "centre_eV": -5.74, "lower_mark_eV": -7.4, "upper_mark_eV": -2.9}, "O 2p": {"electrons_per_atom": 5.0, "centre_eV": -3.59, "lower_mark_eV": -7.2, "upper_mark_eV": -1.1}}, "shares_within_0.3_eV_of_the_valence_band_top_percent": {"O 2p": 49, "Cr 3d": 44, "Co 3d": 3, "P 3p": 1, "the rest": 3}, "shares_within_0.3_eV_of_the_conduction_band_bottom_percent": {"Co 3d": 81, "O 2p": 16, "P 3p": 1, "the rest": 1}, "shares_of_the_highest_filled_state_percent": {"O 2p": 54, "Cr 3d": 40, "Co 3d": 2, "P 3p": 1, "the rest": 2}, "shares_of_the_lowest_empty_state_percent": {"Co 3d": 82, "O 2p": 16, "P 3p": 1, "the rest": 1}, "other_spins_edge_below_the_valence_band_top_eV": 0.64, "other_spins_edge_above_the_conduction_band_bottom_eV": 0.06, "top_and_bottom_have_opposite_spins": false}, "ground_state": {"method": "r²SCAN+U", "program": "our DFT code", "energy_above_hull_meV_per_atom": 46, "magnetic_order": "ferrimagnetic", "kind_of_order_is_decided_in_this_method": false}, "notes_on_the_results": {"notes": ["The remaining notes are on the crystal's structure and ground state.", "The electrons with a U may settle in several states, and this is the lowest that a search found in this cell."]}, "run_times": {"this_property": ["Our DFT code, r²SCAN+U single point with density of states (24 atoms, 90 k-points, 720-point k-mesh for the density of states, spin-polarised): 4.0 min on 16 vCPUs (AMD EPYC)."]}}